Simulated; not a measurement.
{"formula": "Mg4TiN4", "space_group": "P-1", "property": "point defect", "of": {"defect": "Li on Mg's site", "site": ["Mg", "2i", 0.242, 0.9793, 0.0867]}, "method": {"name": "DD-RSH-CAM supercell at one k-point, with the atoms held where r²SCAN left them after a search in PBEsol, and corrected for its size", "program": "VASP 6.6.1, with our DFT code for the band gap and the permittivities, and pydefect 0.10.1 for the correction", "known_error": "Four deep acceptors' levels were 0.4 to 1.2 eV deeper than measured."}, "notes": ["VASP then ran DD-RSH-CAM on three of the defect's structures and on the perfect cell, with the atoms held. Those are the states that were stable in r²SCAN or might become so, and the hybrid hasn't tested any other charge. The valence-band top is the perfect cell's highest level, moved by r²SCAN's step from its k-point to the true top, and the gap of 3.3 eV is DD-RSH-CAM's by our DFT code. DD-RSH-CAM's share of exact exchange falls from 100% at short range to 19% at long range, which is the inverse of the crystal's electronic permittivity, and is half way between at 0.4 Å. Where a band edge is made of d levels whose shell isn't full, DD-RSH-CAM's gap can be far too wide: by 1 to 3 eV in the monoxides from MnO to NiO (Liu et al., 2020, J. Phys.: Condens. Matter 32, 015502). In our tests it is 0.7 eV too wide in TiO₂, whose shell is empty, and in LiCoO₂, whose cobalt has no moment, it is 6.5 eV where HSE06 gives 4.2.", "Only the nearest neighbours are listed, so longer bonds may be left out.", "The remaining notes are on the crystal's structure and ground state.", "The gap in r²SCAN is typically 20 to 30% too narrow, by our tests."], "values": {"host_band_gap_eV": 3.25, "stable_charges": [0, -1], "further_charges_may_be_stable": true, "transition_levels": [{"charges": "0/-1", "above_valence_band_eV": 1.06, "below_conduction_band_eV": 2.19}]}, "structure": {"cell": {"a": 5.424, "b": 5.443, "c": 8.218, "alpha": 70.68, "beta": 83.59, "gamma": 68.87}, "sites": [["Mg", "2i", 0.2267, 0.3235, 0.2957], ["Mg", "2i", 0.2366, 0.5549, 0.9259], ["Mg", "2i", 0.242, 0.9793, 0.0867], ["Mg", "2i", 0.2548, 0.7401, 0.5028], ["Ti", "2i", 0.2222, 0.1072, 0.7301], ["N", "2i", 0.0063, 0.9148, 0.696], ["N", "2i", 0.01, 0.309, 0.8792], ["N", "2i", 0.3404, 0.3196, 0.5267], ["N", "2i", 0.4929, 0.8088, 0.8915]], "relaxed_in": "r²SCAN", "starting_structure": "a calculated one from the Materials Project"}, "ground_state": {"method": "r²SCAN", "program": "our DFT code", "energy_above_hull_meV_per_atom": 34, "magnetic_order": "none"}, "notes_on_the_results": {"notes": ["Charges from +1 to −1 were calculated, in a supercell of 72 atoms whose images lie 10.2 Å apart. There, at one mean-value k-point, away from Γ, VASP relaxed twelve defect structures with PBEsol, and then, with r²SCAN, the best at each charge that the defect held. A relaxation stops, often at its first step in the second functional, once it is predicted to gain under 4 meV more in the first or 8 meV in the second, and that gain is counted. One that runs out of steps may have up to 50 meV left. The size correction (after Kumagai and Oba) uses a static permittivity of 11.7 to 13.0 by axis. Of three sites it is on the one that is lowest at a charge of −1, by 0.11 and 0.39 eV in PBEsol. Its other charges were started only there, and on another site its levels may differ. Of the four sites that Mg has, only three were calculated.", "As the Fermi level rises through the gap, the defect's charge goes from 0 to −1. (0/−1) lies 1.06 eV above the valence-band top and 2.19 eV below the conduction-band bottom. No positive state was found to be stable in the gap (but no starting structure put a second hole into the first one's distortion).", "Counting from the valence-band top, the study from r²SCAN's energies, in HSE06's gap of 2.8 eV, has (0/−1) at 0.75 eV. That puts (0/−1) 2.03 eV below HSE06's conduction-band bottom. That study's energy at a charge of 0 isn't plain r²SCAN's, whose self-interaction tends to spread a carrier. The trapped hole's energy is taken from its orbital, as calculated in the same structure without that carrier.", "At a charge of −1, it has 5 N at 2.10 to 2.49 Å, where Mg had 5 N at 2.13 to 2.36 Å. At a charge of 0, with one unpaired electron and 81% of the atoms' spin on two N, it has 4 N at 2.10 to 2.31 Å, where Mg had 5 N at 2.13 to 2.36 Å (of which 1 N is now 2.56 Å away).", "With self-interaction taken out, the study in r²SCAN traps a hole 0.75 eV from the valence-band top, at a charge of 0. Methods can differ by half an eV or more on such a carrier, even on one structure."]}, "run_times": {"this_property": ["Our DFT code, r²SCAN DFPT permittivity and Born charges with their ground state (18 atoms, 75 k-points, further k-points of its own for the field's response): 27 s on 16 vCPUs (AMD EPYC).", "Our DFT code, RPA@r²SCAN dielectric matrix at one q-point with its ground state (18 atoms, 4 k-points, 891 empty bands, 150 eV screening cutoff): 24 s on 16 vCPUs (Intel Xeon).", "Our DFT code, DD-RSH-CAM single point (18 atoms, 60 k-points): 95 s on 16 vCPUs (Intel Xeon).", "Our DFT code, DD-RSH-CAM's screened stand-in single point with band energies (18 atoms, 60 k-points, bands at 1 k-point): 3.0 min on 16 vCPUs (Intel Xeon).", "Our DFT code, r²SCAN single point (18 atoms, 60 k-points): 14 s on 4 vCPUs (Intel Xeon 6975P-C).", "Our DFT code, HSE06 single point with band energies (18 atoms, 60 k-points, bands at 1 k-point): 93 s on 16 vCPUs (Intel Xeon).", "Our DFT code, r²SCAN single point with band energies (18 atoms, 120 k-points, bands at 4 k-points): 26 s on 4 vCPUs (Intel Xeon Platinum 8488C).", "Our DFT code, r²SCAN DFPT Γ-point phonons, permittivity and Born charges with their ground state (18 atoms, 75 k-points, further k-points of its own for the field's response): 61 s on 16 vCPUs (AMD EPYC).", "pydefect, finite-size charge corrections, 18 runs: 2 to 4 s each on 4 vCPUs (AMD EPYC), summing to 53 s.", "Its runs, timed or not, include those on the perfect crystal, and the semilocal search for the defect's structures."]}}